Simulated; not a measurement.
{"formula": "C2H3N5O2", "space_group": "P2_1/c", "property": "relaxed structure and formation energy", "method": {"name": "r²SCAN+rVV10", "program": "dft", "known_error": "On molecular and organic crystals with hydrogen in our tests, none with a Hubbard U, it put 14 formation energies 0.1 eV per atom below their measured enthalpies, and made volumes 5% too small, on average. Its competing phases and elements may have used any of our builds. Put on one zero, their energies agreed within 0.13 meV per atom in nine of ten, but about one magnetic run in fifty ended in another state."}, "notes": ["The hull is built from a list of measured and predicted phases of these elements, in the same method. Most of those were relaxed by a learned potential and then loosely by DFT, which in a few left the potential's cell as it was.", "The formation energy leaves out zero-point energy, which matters with so much hydrogen.", "The cohesive energy is relative to free atoms, and not to free molecules.", "An organic compound can lie far above the hull and still keep, since its bonds change only over high barriers.", "The groups are judged by their atoms' distances, and leave out bonds to metals.", "A label such as C1 counts that element's sites, in the structure's order.", "The formation energy is relative to graphite, H₂ molecules, O₂ molecules and N₂ molecules.", "In a crystal of molecules, the gap in r²SCAN+rVV10 was typically 35 to 45% narrower than by G₀W₀ in our tests."], "values": {"formation_energy_eV_per_atom": 0.047, "energy_above_hull_meV_per_atom": 583, "cohesive_energy_eV_per_atom": 4.3, "band_gap_eV": 3.62, "gap_is_direct": false, "least_direct_gap_eV": 3.66, "density_g_per_cm3": 1.8, "volume_Å3_per_atom": 9.92, "magnetic_order": "none", "covalent_groups_of_non_metals_per_formula_unit": {"C2H3N5O2": 1}, "dimensions_of_bonding": 0, "is_polar": false, "nearest_neighbours_Å": {"C–H": 1.08, "O–N": 1.22, "N–N": 1.31, "C–N": 1.32}, "neighbours": {"C1": "3 H (1 at 1.08 and 2 at 1.09 Å) and 1 N at 1.45 Å", "C2": "3 N (1 at 1.32, 1 at 1.33 and 1 at 1.44 Å)", "H1, H2 and H3": "1 C at 1.08 to 1.09 Å", "O1 and O2": "1 N at 1.22 Å", "N1 and N5": "1 N at 1.31 Å and 1 C at 1.32 to 1.33 Å (N–N–C 100 to 105°)", "N2": "2 O at 1.22 Å (125° apart) and 1 C at 1.44 Å", "N3": "2 N at 1.31 and 1.33 Å and 1 C at 1.45 Å", "N4": "2 N at 1.31 and 1.33 Å (106° apart)"}, "lowest_mixture_of_other_formulas": [{"formula": "NH4HCO3", "space_group": "Pccn", "share_of_atoms": 0.417, "formation_energy_eV_per_atom": -0.965, "structure_is_from": "the Materials Project"}, {"formula": "N2", "space_group": "P4_2/mnm", "share_of_atoms": 0.333, "formation_energy_eV_per_atom": -0.047, "structure_is_from": "the Materials Project"}, {"formula": "C3H3O3N3", "space_group": "C2/c", "share_of_atoms": 0.167, "formation_energy_eV_per_atom": -0.711, "structure_is_from": "the Materials Project"}, {"formula": "C", "share_of_atoms": 0.083}], "energy_above_that_mixture_meV_per_atom": 583}, "measured": ["Measured at 200 K: a = 6.330 Å, b = 4.993 Å, c = 16.388 Å and β = 97.13° (New Journal of Chemistry, 2009; COD 7051605). The relaxed volume is 7.3% smaller. In the measured cell, the relaxed fractional coordinates put the farthest atom 0.33 Å from its measured place.", "Measured: volume 10.71 Å³/atom (200 K, diffraction)."], "structure": {"cell": {"a": 6.128, "b": 4.894, "c": 15.947, "beta": 95.38}, "sites": [["C", "4e", 0.2097, 0.206, 0.4621], ["C", "4e", 0.2557, -0.0297, 0.2614], ["H", "4e", 0.0352, 0.2546, 0.9626], ["H", "4e", 0.2999, 0.1018, 0.9653], ["H", "4e", 0.2693, 0.0734, 0.5137], ["O", "4e", 0.1122, 0.1669, 0.1394], ["O", "4e", 0.3083, 0.7007, 0.6322], ["N", "4e", 0.1741, 0.1571, 0.3095], ["N", "4e", 0.2231, -0.0202, 0.1711], ["N", "4e", 0.2467, 0.0672, 0.3844], ["N", "4e", 0.365, 0.6607, 0.8831], ["N", "4e", 0.3716, 0.7244, 0.8038]], "relaxed_in": "r²SCAN+rVV10", "before_relaxation": {"source": "a measured one from the Crystallography Open Database", "space_group": "P2_1/c", "cell": {"a": 6.33, "b": 4.993, "c": 16.388, "beta": 97.13}, "sites": [["C", "4e", 0.2189, 0.24, 0.4577], ["C", "4e", 0.257, 0.0188, 0.2608], ["H", "4e", 0.066, 0.249, 0.9615], ["H", "4e", 0.274, 0.076, 0.9593], ["H", "4e", 0.283, 0.128, 0.5043], ["O", "4e", 0.107, 0.2124, 0.1413], ["O", "4e", 0.2978, 0.6456, 0.6338], ["N", "4e", 0.1775, 0.1989, 0.3076], ["N", "4e", 0.2179, 0.0293, 0.1721], ["N", "4e", 0.2553, 0.1096, 0.3809], ["N", "4e", 0.374, 0.6096, 0.8796], ["N", "4e", 0.3756, 0.6699, 0.8014]]}}, "notes_on_the_results": {"notes": ["DFT reaches this structure both by itself and after a learned potential has taken the relaxation's first steps. No distortion of lower symmetry was looked for, except any that an order of spins or orbitals brings, so the crystal may be unstable against one.", "Its volume ends 7% smaller than in the measured structure from which it began. The calculation leaves out thermal and zero-point expansion.", "The strongest bonds, judged by their lengths, form separate C₂H₃O₂N₅ groups, and the shortest contact between those is H–H at 2.49 Å. Between atoms other than H it is N–N at 2.87 Å.", "Another structure of this formula, a measured one (COD 4037665) in space group Iba2, made of separate C₂H₃O₂N₅ molecules whose atoms are bonded differently, lies 28 meV per atom below the crystal. That structure has a formation energy of 0.019 eV per atom and 9.6 Å³ per atom, and is listed with 48 atoms in its primitive cell. On its own mesh of k-points, that structure's gap is 1.8 eV in r²SCAN+rVV10.", "The relaxed crystal is itself among the listed phases, and the Materials Project or the COD lists a sample in its space group.", "No moments survive from a start with parallel spins.", "The band gap is indirect, from a point near k = (0.2, 0, 0) to a point near k = (0.1, 0.42, 0.08). The least direct gap lies at the zone-boundary point k = (0.5, 0.5, 0). Here k is in the reciprocal axes of the conventional cell."]}, "run_times": {"relaxation_and_ground_state": ["The learned potential PET-MAD, first guess at the structure, which DFT may not use (48 atoms): 34 s on 4 vCPUs (AMD EPYC).", "r²SCAN+rVV10 single point, 2 runs (48 atoms, 18 k-points, spin-polarised): 7 to 11 s each on 16 vCPUs.", "r²SCAN+rVV10 relaxation, 5 runs (48 atoms): from 11 s (24 k-points, 2 steps) to 34 s (18 k-points, 18 steps) on 16 vCPUs, summing to 92 s.", "r²SCAN+rVV10 single point with band energies, 3 runs (48 atoms, 24 k-points): from 10 s (bands at 15 k-points) to 26 s (bands at 41 k-points) on 16 vCPUs (Intel Xeon), summing to 52 s.", "Together these used 45 vCPU-minutes."]}}